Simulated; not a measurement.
{"formula": "CaIr2B2", "space_group": "Fddd", "property": "surface energy and work function", "of": {"face": "(0 0 1)", "termination": "Ir, with CaB2 at 1.28 Å beneath it as cut"}, "method": {"name": "r²SCAN on a slab", "program": "dft", "known_error": "In our r²SCAN tests, work functions were 0.2 eV too low on average and up to 0.7 (37 faces of 16 crystals), and five elements' mean surface energies within 21% of measurement; compounds' are untested."}, "notes": ["The surface stress is rough: in our test on one face of a metal, it went from 0.8 to 1.9 N/m with the mesh and the thickness.", "The cut parts a slightly buckled plane of atoms, and a face that ends in the whole plane can have very different values.", "The cut breaks 14.5 Ca–B (3.12 Å), 14.5 Ca–Ir (3.28 Å), 14.5 Ir–B (2.15 Å) and 14.5 Ir–Ir (2.75 to 2.78 Å) bonds per nm², for the two new faces together.", "The slab is bare and stoichiometric. A learned potential (PET-OMat) chose its cut and starting positions, from which r²SCAN relaxed it. A reconstruction may have been missed, and no other thickness was tried.", "The values leave out spin–orbit coupling."], "values": {"surface_energy_J_per_m2": 2.08, "work_function_eV": 3.51, "tensile_surface_stress_averaged_over_directions_N_per_m": 1.1, "outer_atoms_move_out_from_slab_middle_A": {"Ir": -0.2}}, "structure": {"origin_choice": 2, "cell": {"a": 5.949, "b": 9.244, "c": 10.654}, "sites": [["Ca", "8a", 0.125, 0.125, 0.125], ["Ir", "16g", 0.125, 0.125, 0.4947], ["B", "16f", 0.125, 0.4473, 0.125]], "relaxed_in": "r²SCAN", "starting_structure": "a measured one from the Crystallography Open Database", "slab": {"atoms": 30, "thickness_A": 16.0, "surface_cell": {"a": 5.5, "b": 5.5, "gamma": 114.5}}}, "ground_state": {"method": "r²SCAN", "program": "dft", "energy_above_hull_meV_per_atom": 0, "magnetic_order": "none"}, "run_times": {"this_property": ["The learned potential PET-OMat, first guess at the structure, which DFT may not use (10 atoms): 9 s on 4 vCPUs (AMD EPYC).", "The learned potential PET-OMat, screening and relaxations of candidate slabs, 3 runs (at most 112 atoms): from 59 s (1 face) to 3.9 min (13 faces) on 16 vCPUs (AMD EPYC), summing to 6.0 min.", "r²SCAN relaxation in a fixed cell, 3 runs (30 atoms, cell with vacuum, 5 steps): from 29 s (49 k-points) to 41 s (42 k-points) on 16 vCPUs (AMD EPYC), summing to 1.7 min.", "r²SCAN single point, 6 runs: from 15 s (10 atoms, 1,300 k-points) to 59 s (30 atoms, 100 k-points, cell with vacuum) on 16 vCPUs (AMD EPYC), summing to 3.8 min.", "Together these used 3.1 vCPU-hours.", "These runs were for 3 cuts of its faces together."]}}